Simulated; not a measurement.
{"property": "migration barrier of a dopant or an impurity", "host": "TaC", "host_structure": "rock-salt", "guest": "Mo", "defect": "Mo on a site of Ta, paired with a vacancy of Ta", "definition": "The highest point of the lowest path that was found on which the guest can travel without end in at least one direction, counted from the defect's lowest form (a form is a relaxed local minimum). As for diffusion in equilibrium, the path needn't pass through that form, though a guest that starts there has to get out of it first. Only paths on which the vacancy stays within 4.5 Å of the guest's site count, so the path has any way that the vacancy needs round the guest as well as their exchange. At most one host atom may be on a site of another element, and it has to stay near the guest. It leaves out the energy to form the vacancy.", "method": "Plane-wave PAW DFT in our DFT code, on the host's r²SCAN lattice, with the supercell fixed and all atoms free. Forms were relaxed from many starts and joined by climbing-image elastic bands, in r²SCAN at 420 eV, in 128 sites with 2×2×2 k-points. In all it took 40 relaxations and 45 bands in r²SCAN. r²SCAN's barrier is from single points on the deciding structures, at 520 eV with 4×4×4 k-points. It has no spin polarisation. There is no zero-point, thermal, spin–orbit or added dispersion term.", "known_errors": "r²SCAN missed 10 measured activation energies of solutes in Cu and Al by 0.23 eV on average (at worst 0.56 too low). No other host was checked. The search can miss a lower form or path. A second one, with other random starts and twice the effort, moved 3 of 97 barriers by over 0.1 eV. VASP, on the same structures, came within 0.02 eV of 18 r²SCAN barriers of closed-shell defects in hosts with a gap, on average, and 0.11 at worst.", "doubts": ["Some of these results are doubtful; see the notes after them."], "migration_barrier_eV": {"r2SCAN": 4.91}, "r2SCAN_barrier_is_for_travel": "in all three dimensions", "highest_hop_in_which_the_guest_moves": {"top_over_the_lowest_form_eV": {"r2SCAN": 4.59}, "top_over_its_own_lower_end_in_r2SCAN_as_relaxed_eV": 4.36}, "directions": {"about": "These are r²SCAN's as relaxed, and those by extent count from form A. Directions and planes are in the conventional cell, and stand for their equivalents, which together may span more dimensions than one path does. All but the lowest had a lighter search, and so are upper bounds.", "r2SCAN_barriers_by_extent_of_travel_eV": {"in all three dimensions": 4.81}}, "path": {"about": "Structures and energies here are r²SCAN's as relaxed, before the final single points, and energies count from form A. A letter stands for all of a form's copies by symmetry, and a hop may be taken either way. Up to five of the lowest forms are listed, with those on the path. Other atoms than those named may lie well off their sites.", "forms": {"A": {"r2SCAN_energy_eV": 0.0, "is": "Mo on a site of Ta, with a site of Ta empty 4.5 Å from its own. Nearest to the guest are 6 C at 2.19 to 2.29 Å."}, "B": {"r2SCAN_energy_eV": 0.18, "is": "Mo on a site of Ta, with a site of Ta empty 3.2 Å from its own. Nearest to the guest are 6 C at 2.14 to 2.33 Å."}, "C": {"r2SCAN_energy_eV": 2.1, "is": "Mo on a site of Ta, with a site of Ta empty 3.2 Å from its own. Nearest to the guest are 7 C at 2.14 to 2.35 Å."}, "D": {"r2SCAN_energy_eV": 2.24, "is": "Mo on a site of Ta, with a site of Ta empty 4.5 Å from its own. Nearest to the guest are 5 C at 2.22 to 2.25 Å."}, "E": {"r2SCAN_energy_eV": 2.34, "is": "Mo on a site of Ta, with a site of Ta empty 3.2 Å from its own. Nearest to the guest are 6 C at 2.18 to 2.32 Å."}}, "hops": [{"hop": 1, "between": ["B", "B"], "largest_moves": "Ta by 3.0 Å", "r2SCAN_energies_along_it_eV": [0.18, 0.66, 2.31, 4.33, 4.81, 4.22, 2.35, 0.65, 0.2], "is_the_highest": true}, {"hop": 2, "between": ["B", "B"], "largest_moves": "Mo by 2.9 Å", "r2SCAN_energies_along_it_eV": [0.18, 0.62, 2.14, 3.82, 4.54, 3.9, 2.02, 0.6, 0.2]}], "a_sequence_of_hops_that_repeats": [1, 2], "at_the_highest_saddle": "Nearest to the guest are 3 C at 2.10 to 2.12 Å and 3 C at 2.36 to 2.50 Å.", "r2SCAN_top_of_the_lowest_path_found_that_passes_through_A_as_relaxed_eV": 5.26}, "r2SCAN_as_relaxed_by_sites_in_the_supercell_eV": {"128": 4.8}, "structures": {"about": "The cells are the host's r²SCAN ones. The atoms are those within 4.5 Å of the guest, in Å from it, as r²SCAN relaxed them. The saddle needn't lie beside the lowest form.", "space_group": "Fm-3m (225)", "conventional_cell_ang": [[4.462, 0.0, 0.0], [0.0, 4.462, 0.0], [0.0, 0.0, 4.462]], "supercell_ang": [[0.0, 8.924, 8.924], [8.924, 0.0, 8.924], [8.924, 8.924, 0.0]], "lowest_form": ["Mo 0.00 0.00 0.00", "C -0.02 -0.01 -2.19", "C 2.23 -0.01 0.11", "C -0.02 2.24 0.11", "C -0.02 -2.25 0.11", "C -2.26 -0.01 0.11", "C -0.02 -0.01 2.29", "Ta 2.18 0.00 -2.10", "Ta -0.01 2.19 -2.10", "Ta -0.02 -2.20 -2.11", "Ta -2.21 -0.01 -2.11", "Ta 2.20 2.21 0.10", "Ta 2.20 -2.23 0.10", "Ta -2.24 2.21 0.10", "Ta -2.23 -2.23 0.10", "Ta 2.14 -0.01 2.37", "Ta -0.02 2.15 2.37", "Ta -0.02 -2.16 2.37", "Ta -2.17 -0.01 2.37", "C 2.21 2.22 -2.13", "C 2.21 -2.24 -2.13", "C -2.25 2.22 -2.13", "C -2.25 -2.24 -2.13", "C 2.21 2.22 2.33", "C 2.21 -2.23 2.33", "C -2.24 2.22 2.33", "C -2.24 -2.23 2.33", "Ta -0.02 -0.01 -4.39", "Ta 4.46 -0.01 0.11", "Ta -0.02 4.47 0.11", "Ta -0.02 -4.49 0.11"], "highest_saddle": ["Mo 0.00 0.00 0.00", "C 0.19 -2.08 -0.19", "C -2.10 0.19 -0.19", "C 0.19 0.19 2.10", "C 0.30 0.29 -2.32", "C 2.33 0.28 -0.30", "C -0.06 2.50 0.05", "Ta 1.30 1.93 -1.26", "Ta -2.03 0.18 2.03", "Ta 0.19 -2.05 2.05", "Ta -2.05 -2.06 -0.20", "Ta 2.43 -1.98 -0.20", "Ta 0.20 -1.99 -2.43", "Ta 2.41 0.28 2.01", "Ta -2.01 0.28 -2.42", "Ta 0.23 2.44 2.09", "Ta -2.10 2.46 -0.24", "C -2.04 -2.05 2.03", "Ta 2.59 0.04 -2.60", "C 2.42 -2.02 2.02", "C -2.02 -2.02 -2.42", "C -2.06 2.43 2.06", "C 2.42 2.43 2.07", "C -2.07 2.43 -2.42", "C 2.44 -2.07 -2.45", "Ta 0.22 -4.22 -0.23", "Ta 0.20 0.21 4.27", "Ta -4.27 0.21 -0.21", "C 2.63 2.44 -2.64"]}, "notes_on_the_results": {"doubts": ["The lowest form has the vacancy as far from the guest as the definition allows, so they may repel, and be kept together only by the definition. r²SCAN's barrier counts from a separation of 4.5 Å, and leaves out any work to bring the vacancy there."]}, "warnings_in_any_run_including_those_set_aside": {"cutoff_below_recommended": "The cutoff of 420 eV is below the recommended 500 eV.", "neb_end_point": "The last end point has a residual force of 0.126 eV/Å, so the barrier from this end point is underestimated.", "neb_electronic_states": "The barrier may be based on energies from two different electronic states."}, "run_times": ["a stretch of the search, which is many r²SCAN relaxations and elastic bands, in our DFT code, 8 runs (127 atoms): 1,127 to 7,068 s each on 16 vCPUs (AMD EPYC).", "r²SCAN single point, at the higher cutoff and on the finer mesh, in our DFT code, 4 runs (127 atoms): 335 to 394 s each on 16 vCPUs (AMD EPYC)."]}